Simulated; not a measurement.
{"formula": "KH2PO4", "space_group": "P2_1", "property": "spin–orbit splittings at the band edges", "method": {"name": "r²SCAN with spin–orbit coupling", "program": "dft", "known_error": "In our tests on 11 semiconductors with no atom heavier than tellurium, r²SCAN's split-off energies were typically 5% under the measured ones (in Carrier and Wei, arXiv:cond-mat/0403409), while its gaps are usually too narrow, and its spin splittings have had only one test against measurement (Sakano et al., arXiv:1205.3005)."}, "notes": ["The bands, and so the gap, were made self-consistent with spin–orbit coupling, with no atom moved.", "The remaining notes are on the crystal's structure and ground state.", "The gap in r²SCAN is typically 20 to 30% too narrow, by our tests."], "structure": {"cell": {"a": 7.102, "b": 14.664, "c": 7.46, "beta": 92.23}, "sites": [["K", "2a", 0.0731, 0, 0.3589], ["K", "2a", 0.2028, 0.4692, 0.1242], ["K", "2a", 0.3408, 0.2729, 0.7829], ["K", "2a", 0.3715, 0.7629, 0.729], ["H", "2a", 0.0244, 0.8125, 0.4563], ["H", "2a", 0.0248, 0.6704, 0.9377], ["H", "2a", 0.071, 0.0968, 0.7656], ["H", "2a", 0.2362, 0.862, 0.0639], ["H", "2a", 0.3, 0.6091, 0.4382], ["H", "2a", 0.3282, 0.1555, 0.3939], ["H", "2a", 0.4227, 0.0887, 0.0855], ["H", "2a", 0.4445, 0.9414, 0.5824], ["P", "2a", 0.1248, 0.2511, 0.2728], ["P", "2a", 0.177, 0.7413, 0.2366], ["P", "2a", 0.2908, 0.0049, 0.8732], ["P", "2a", 0.4109, 0.5078, 0.6388], ["O", "2a", 0.0084, 0.6712, 0.8026], ["O", "2a", 0.0034, 0.3228, 0.3585], ["O", "2a", 0.0383, 0.8125, 0.316], ["O", "2a", 0.0656, 0.6642, 0.145], ["O", "2a", 0.1552, 0.0468, 0.721], ["O", "2a", 0.1799, 0.9601, 0.0183], ["O", "2a", 0.2383, 0.2032, 0.4355], ["O", "2a", 0.2528, 0.2842, 0.1327], ["O", "2a", 0.2767, 0.5437, 0.4787], ["O", "2a", 0.279, 0.7959, 0.0858], ["O", "2a", 0.297, 0.464, 0.7788], ["O", "2a", 0.3203, 0.708, 0.3762], ["O", "2a", 0.3996, 0.0912, 0.9516], ["O", "2a", 0.4241, 0.9423, 0.7805], ["O", "2a", 0.4612, 0.9326, 0.4478], ["O", "2a", 0.4646, 0.0873, 0.2957]], "relaxed_in": "r²SCAN", "starting_structure": "a measured one, of the deuterated compound, from the Crystallography Open Database"}, "values": {"r²SCAN_gap_without_the_coupling_eV": 6.14, "r²SCAN_gap_with_the_coupling_eV": 6.14, "valence_top_at": "Γ", "conduction_bottom_at": "Γ", "valence_spin_splitting_meV": 0, "valence_spin_splitting_coefficient_α_eV_Å": "under 0.05", "conduction_spin_splitting_meV": 0, "conduction_spin_splitting_coefficient_α_eV_Å": "under 0.05"}, "measured": ["Measured on KH2PO4 (I-42d): band gap 7.0 eV (298 K).", "Measured on KH2PO4 (I-42d): band gap 6.95 eV (298 K)."], "ground_state": {"method": "r²SCAN", "program": "dft", "energy_above_hull_meV_per_atom": 0, "magnetic_order": "none"}, "notes_on_the_results": {"notes": ["Without the coupling, neither edge is a threefold level that lies clear of the other bands, so no split-off energy is given.", "Spins at the valence edge: the band's two branches lie within 1 meV of each other. Near Γ they have no splitting that is linear in k, or one with a coefficient under 0.05 eV Å.", "Spins at the conduction edge: the band's two branches lie within 1 meV of each other. Near Γ they have no splitting that is linear in k, or one with a coefficient under 0.05 eV Å."]}, "run_times": {"this_property": ["r²SCAN+SOC single point with band energies (64 atoms, 18 k-points, with a search for the band edges over many further k-points): 9.6 min on 16 vCPUs (Intel Xeon)."]}}